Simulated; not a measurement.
{"formula": "V2Ru3Zn", "space_group": "P4/mmm", "property": "magnetic moments under pressure", "method": {"name": "r²SCAN, from cells of slightly less and more volume with the shape and atoms relaxed, at 0 K", "program": "dft", "known_error": "In our tests of r²SCAN on three strongly magnetic metals, the net moment's fall with pressure was within 12% of the measured one in two of them, but three times too small in YFe₂, and in 29 crystals whose d ln m/d ln V was 1 or more, another meta-GGA found no magnetic order in half, and typically differed by a factor of two in the rest."}, "caution": "The crystal's structure or ground state is in some doubt; see the notes after the results.", "values": {"log_moment_slope_with_log_volume": null, "hydrostatic_bulk_modulus_GPa": 237}, "structure": {"cell": {"a": 2.992, "c": 8.955}, "sites": [["V", "2g", 0, 0, 0.1744], ["Ru", "1c", 0.5, 0.5, 0], ["Ru", "2h", 0.5, 0.5, 0.3221], ["Zn", "1b", 0, 0, 0.5]], "relaxed_in": "r²SCAN", "starting_structure": "a calculated one from the Open Quantum Materials Database"}, "ground_state": {"method": "r²SCAN", "program": "dft", "energy_above_hull_meV_per_atom": 0, "magnetic_order": "ferromagnetic", "kind_of_order_is_decided_in_this_method": false}, "notes_on_the_results": {"notes": ["With 2% less and more volume (steps of 0.02 in ln V), and the shape and atoms relaxed, in the same magnetic order, the pressure changes by +4.98 and −4.50 GPa, which is a bulk modulus of 237 GPa. Each 1% of volume changes a by 0.30% and c by 0.41%.", "The moments are too weak for a slope, at 0.031 μB per atom. From the squeezed cell to the stretched one, the integral of the spin density's size is 0.000, 0.031 and 0.050 μB per atom.", "The remaining notes are on the crystal's structure and ground state.", "DFT often gives a metal weak moments that the real one lacks, so this one's may not be real."]}, "run_times": {"this_property": ["r²SCAN relaxation in a fixed cell, 6 runs (6 atoms, 1,152 k-points, spin-polarised): from 16 s (2 steps) to 23 s (4 steps) on 16 vCPUs (AMD EPYC), summing to 1.9 min."]}}